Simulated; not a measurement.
{"formula": "Cs3NiF7", "space_group": "P4/mbm", "property": "infrared spectrum", "method": {"name": "r²SCAN+U (U = 2.4 eV on Ni), from the harmonic vibrations at Γ and the Born charges", "program": "dft", "known_error": "In our tests of r²SCAN on 200 measured infrared and Raman lines of 41 crystals, half of the frequencies were within 1.6% and nine in ten within 7%, soft ones worst, but no intensity was compared with a measurement."}, "notes": ["By symmetry, the optical modes are 4A1g + 3B1g + 4B2g + 5Eg, seen in Raman spectra alone; 6A2u + 12Eu, seen in infrared spectra alone; and 3A1u + 3A2g + 5B1u + B2u, seen in neither.", "Only a few kinds of bond are examined in naming a mode's motion, so it may also stretch others.", "The lines are at their harmonic, transverse frequencies. Stability away from Γ wasn't calculated. Intensities are areas, averaged over directions and for a mole of the formula as it's written. A relative one has the largest as 100, and is null where symmetry forbids the line. Brackets give the direction of the field that is absorbed. Only the main shares of the kinetic energy are given.", "The remaining notes are on the crystal's structure and ground state.", "In a compound of low-spin Fe, Co or Ni without moments, the gap in r²SCAN+U can be too wide as well as too narrow."], "values": {"infrared_active_lines": 18, "strongest_line_cm-1": 635, "its_intensity_km_per_mol": 641, "total_intensity_km_per_mol": 1587, "highest_polar_longitudinal_frequency_cm-1": 662, "lines": [{"frequency_cm-1": 43, "symmetry": "Eu (⊥ c)", "relative_intensity": 2, "raman_active": false, "kinetic_energy": "Cs 81%"}, {"frequency_cm-1": 48, "symmetry": "B1g", "relative_intensity": null, "raman_active": true, "kinetic_energy": "Cs 95%"}, {"frequency_cm-1": 50, "symmetry": "A1u", "relative_intensity": null, "raman_active": false, "kinetic_energy": "Cs 98%"}, {"frequency_cm-1": 53, "symmetry": "Eu (⊥ c)", "relative_intensity": 1, "raman_active": false, "kinetic_energy": "Cs 98%"}, {"frequency_cm-1": 55, "symmetry": "B1u", "relative_intensity": null, "raman_active": false, "kinetic_energy": "Cs 73%, F 18%"}, {"frequency_cm-1": 56, "symmetry": "A2u (∥ c)", "relative_intensity": 2, "raman_active": false, "kinetic_energy": "Cs 84%"}, {"frequency_cm-1": 63, "symmetry": "Eu (⊥ c)", "relative_intensity": 2, "raman_active": false, "kinetic_energy": "Cs 79%"}, {"frequency_cm-1": 66, "symmetry": "A1g", "relative_intensity": null, "raman_active": true, "kinetic_energy": "Cs 100%"}, {"frequency_cm-1": 67, "symmetry": "Eg", "relative_intensity": null, "raman_active": true, "kinetic_energy": "Cs 88%"}, {"frequency_cm-1": 76, "symmetry": "A2g", "relative_intensity": null, "raman_active": false, "kinetic_energy": "F 55%, Cs 45%"}, {"frequency_cm-1": 83, "symmetry": "Eg", "relative_intensity": null, "raman_active": true, "kinetic_energy": "F 99%", "motion": "turns NiF₆ groups"}, {"frequency_cm-1": 84, "symmetry": "Eu (⊥ c)", "relative_intensity": 2, "raman_active": false, "kinetic_energy": "F 47%, Cs 29%, Ni 25%", "motion": "shifts NiF₆ groups"}, {"frequency_cm-1": 86, "symmetry": "B1g", "relative_intensity": null, "raman_active": true, "kinetic_energy": "F 95%", "motion": "turns NiF₆ groups"}, {"frequency_cm-1": 88, "symmetry": "B2g", "relative_intensity": null, "raman_active": true, "kinetic_energy": "Cs 100%"}, {"frequency_cm-1": 90, "symmetry": "A2g", "relative_intensity": null, "raman_active": false, "kinetic_energy": "Cs 55%, F 45%"}, {"frequency_cm-1": 91, "symmetry": "Eu (⊥ c)", "relative_intensity": 15, "raman_active": false, "kinetic_energy": "F 41%, Cs 39%, Ni 21%", "motion": "shifts NiF₆ groups"}, {"frequency_cm-1": 92, "symmetry": "Eg", "relative_intensity": null, "raman_active": true, "kinetic_energy": "F 90%", "motion": "turns NiF₆ groups"}, {"frequency_cm-1": 94, "symmetry": "A2u (∥ c)", "relative_intensity": 9, "raman_active": false, "kinetic_energy": "F 96%"}, {"frequency_cm-1": 95, "symmetry": "B1u", "relative_intensity": null, "raman_active": false, "kinetic_energy": "F 48%, Cs 27%, Ni 25%", "motion": "shifts NiF₆ groups"}, {"frequency_cm-1": 98, "symmetry": "A1u", "relative_intensity": null, "raman_active": false, "kinetic_energy": "F 98%"}, {"frequency_cm-1": 108, "symmetry": "A2u (∥ c)", "relative_intensity": 18, "raman_active": false, "kinetic_energy": "Cs 46%, F 38%, Ni 16%"}, {"frequency_cm-1": 132, "symmetry": "Eu (⊥ c)", "relative_intensity": 30, "raman_active": false, "kinetic_energy": "F 93%"}, {"frequency_cm-1": 172, "symmetry": "Eu (⊥ c)", "relative_intensity": 2, "raman_active": false, "kinetic_energy": "F 98%"}, {"frequency_cm-1": 247, "symmetry": "B2u", "relative_intensity": null, "raman_active": false, "kinetic_energy": "F 100%", "motion": "bends NiF₆ groups"}, {"frequency_cm-1": 247, "symmetry": "A1u", "relative_intensity": null, "raman_active": false, "kinetic_energy": "F 100%", "motion": "bends NiF₆ groups"}, {"frequency_cm-1": 252, "symmetry": "Eu (⊥ c)", "relative_intensity": 0, "raman_active": false, "kinetic_energy": "F 100%", "motion": "bends NiF₆ groups"}, {"frequency_cm-1": 257, "symmetry": "B1u", "relative_intensity": null, "raman_active": false, "kinetic_energy": "F 100%", "motion": "bends NiF₆ groups"}, {"frequency_cm-1": 258, "symmetry": "A2u (∥ c)", "relative_intensity": 0, "raman_active": false, "kinetic_energy": "F 100%", "motion": "bends NiF₆ groups"}, {"frequency_cm-1": 294, "symmetry": "B2g", "relative_intensity": null, "raman_active": true, "kinetic_energy": "F 100%", "motion": "bends NiF₆ groups"}, {"frequency_cm-1": 295, "symmetry": "A1g", "relative_intensity": null, "raman_active": true, "kinetic_energy": "F 100%", "motion": "bends NiF₆ groups"}, {"frequency_cm-1": 295, "symmetry": "B1g", "relative_intensity": null, "raman_active": true, "kinetic_energy": "F 100%", "motion": "bends NiF₆ groups"}, {"frequency_cm-1": 295, "symmetry": "Eg", "relative_intensity": null, "raman_active": true, "kinetic_energy": "F 100%", "motion": "bends NiF₆ groups"}, {"frequency_cm-1": 302, "symmetry": "A2g", "relative_intensity": null, "raman_active": false, "kinetic_energy": "F 100%", "motion": "bends NiF₆ groups"}, {"frequency_cm-1": 342, "symmetry": "Eu (⊥ c)", "relative_intensity": 0, "raman_active": false, "kinetic_energy": "F 82%, Ni 18%", "motion": "bends NiF₆ groups"}, {"frequency_cm-1": 346, "symmetry": "Eu (⊥ c)", "relative_intensity": 0, "raman_active": false, "kinetic_energy": "F 82%, Ni 18%", "motion": "bends NiF₆ groups"}, {"frequency_cm-1": 351, "symmetry": "B1u", "relative_intensity": null, "raman_active": false, "kinetic_energy": "F 82%, Ni 18%", "motion": "bends NiF₆ groups"}, {"frequency_cm-1": 351, "symmetry": "A2u (∥ c)", "relative_intensity": 0, "raman_active": false, "kinetic_energy": "F 82%, Ni 18%", "motion": "bends NiF₆ groups"}, {"frequency_cm-1": 520, "symmetry": "Eg", "relative_intensity": null, "raman_active": true, "kinetic_energy": "F 100%", "motion": "stretches Ni–F antisymmetrically"}, {"frequency_cm-1": 521, "symmetry": "A1g", "relative_intensity": null, "raman_active": true, "kinetic_energy": "F 100%", "motion": "stretches Ni–F antisymmetrically"}, {"frequency_cm-1": 524, "symmetry": "B2g", "relative_intensity": null, "raman_active": true, "kinetic_energy": "F 100%", "motion": "stretches Ni–F antisymmetrically"}, {"frequency_cm-1": 571, "symmetry": "B2g", "relative_intensity": null, "raman_active": true, "kinetic_energy": "F 100%", "motion": "stretches Ni–F symmetrically"}, {"frequency_cm-1": 572, "symmetry": "A1g", "relative_intensity": null, "raman_active": true, "kinetic_energy": "F 100%", "motion": "stretches Ni–F symmetrically"}, {"frequency_cm-1": 633, "symmetry": "A2u (∥ c)", "relative_intensity": 61, "raman_active": false, "kinetic_energy": "F 52%, Ni 48%", "motion": "stretches Ni–F antisymmetrically"}, {"frequency_cm-1": 635, "symmetry": "Eu (⊥ c)", "relative_intensity": 100, "raman_active": false, "kinetic_energy": "F 52%, Ni 48%", "motion": "stretches Ni–F antisymmetrically"}, {"frequency_cm-1": 635, "symmetry": "B1u", "relative_intensity": null, "raman_active": false, "kinetic_energy": "F 52%, Ni 48%", "motion": "stretches Ni–F antisymmetrically"}, {"frequency_cm-1": 655, "symmetry": "Eu (⊥ c)", "relative_intensity": 2, "raman_active": false, "kinetic_energy": "F 53%, Ni 47%", "motion": "stretches Ni–F antisymmetrically"}]}, "structure": {"cell": {"a": 8.281, "c": 6.197}, "sites": [["Cs", "2a", 0, 0, 0], ["Cs", "4h", 0.1915, 0.6915, 0.5], ["Ni", "2d", 0, 0.5, 0], ["F", "2b", 0, 0, 0.5], ["F", "4g", 0.1519, 0.6519, 0], ["F", "8k", 0.3927, 0.8927, 0.2039]], "relaxed_in": "r²SCAN+U (U = 2.4 eV on Ni)", "starting_structure": "a measured one from the Crystallography Open Database"}, "ground_state": {"method": "r²SCAN+U", "program": "dft", "energy_above_hull_meV_per_atom": 0, "magnetic_order": "none"}, "notes_on_the_results": {"notes": ["The Born charges, as means over directions and each element's atoms, are 1.37 for Cs, 2.41 for Ni and −0.93 for F. A line's dipole needn't follow from the mean Born charges, since their principal values run from −1.60 to −0.51 for F."]}, "run_times": {"this_property": ["r²SCAN+U DFPT Γ-point phonons, permittivity and Born charges with their ground state (22 atoms, 54 k-points, further k-points of its own for the field's response): 2.5 min on 16 vCPUs (Intel Xeon)."]}}